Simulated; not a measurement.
{"formula": "C12H16N6O20Zn", "space_group": "P-1", "property": "relaxed structure and formation energy", "method": {"name": "r²SCAN+rVV10", "program": "dft", "known_error": "On molecular and organic crystals with hydrogen in our tests, none with a Hubbard U, it put 14 formation energies 0.1 eV per atom below their measured enthalpies, and made volumes 5% too small, on average. Its competing phases and elements may have used any of our builds. Put on one zero, their energies agreed within 0.13 meV per atom in nine of ten, but about one magnetic run in fifty ended in another state."}, "notes": ["The hull is built from a list of measured and predicted phases of these elements, in the same method. Most of those were relaxed by a learned potential and then loosely by DFT, which in a few left the potential's cell as it was.", "The formation energy leaves out zero-point energy, which matters with so much hydrogen.", "The cohesive energy is relative to free atoms, and not to free molecules.", "An organic compound can lie far above the hull and still keep, since its bonds change only over high barriers.", "The groups are judged by their atoms' distances, and leave out bonds to metals.", "A label such as C1 counts that element's sites, in the structure's order.", "The formation energy is relative to hcp Zn, graphite, O₂ molecules, N₂ molecules and H₂ molecules.", "Our list of phases has no other structure of this formula, so none was compared.", "In a crystal of molecules, the gap in r²SCAN+rVV10 was typically 35 to 45% narrower than by G₀W₀ in our tests."], "values": {"formation_energy_eV_per_atom": -0.509, "energy_above_hull_meV_per_atom": 485, "cohesive_energy_eV_per_atom": 4.46, "band_gap_eV": 2.01, "gap_is_direct": false, "least_direct_gap_eV": 2.04, "density_g_per_cm3": 2.04, "volume_Å3_per_atom": 9.31, "magnetic_order": "none", "covalent_groups_of_non_metals_per_formula_unit": {"C6H2N3O7": 2, "H2O": 6}, "dimensions_of_bonding": 0, "is_polar": false, "nearest_neighbours_Å": {"O–H": 0.97, "C–H": 1.08, "O–N": 1.22, "C–O": 1.24, "C–C": 1.37, "Zn–O": 2.02}, "neighbours": {"Zn": "6 O (2 at 2.02, 2 at 2.11 and 2 at 2.12 Å) [ZnO₆ octahedron, angles 84 to 96°]", "C1 and C6": "1 H at 1.08 Å and 2 C at 1.37 to 1.39 Å (C–C–C 119°)", "C2, C3 and C4": "2 C at 1.37 to 1.46 Å and 1 N at 1.43 to 1.44 Å", "C5": "1 O at 1.24 Å and 2 C at 1.46 Å", "O1, O2 and O6": "2 H at 0.97 to 0.98 Å (105 to 109° apart) and 1 Zn at 2.02 to 2.12 Å", "O3, O4, O5, O7, O8 and O10": "1 N at 1.22 to 1.24 Å", "O9": "1 C at 1.24 Å", "N1, N2 and N3": "2 O at 1.22 to 1.24 Å (123° apart) and 1 C at 1.43 to 1.44 Å", "H1, H3, H4, H6 and H7": "1 O at 0.97 to 0.98 Å, facing 1 O at 1.77 to 1.87 Å (O–H···O 149 to 165°)", "H2": "1 O at 0.97 Å, facing 1 O at 2.07 Å (O–H···O 160°)", "H5 and H8": "1 C at 1.08 Å"}, "lowest_mixture_of_other_formulas": [{"formula": "NH4HCO3", "space_group": "Pccn", "share_of_atoms": 0.455, "formation_energy_eV_per_atom": -0.965, "structure_is_from": "the Materials Project"}, {"formula": "C3H3O3N3", "space_group": "C2/c", "share_of_atoms": 0.255, "formation_energy_eV_per_atom": -0.711, "structure_is_from": "the Materials Project"}, {"formula": "CO2", "space_group": "Pa-3", "share_of_atoms": 0.164, "formation_energy_eV_per_atom": -1.384, "structure_is_from": "the Materials Project"}, {"formula": "ZnCO3", "space_group": "R-3c", "share_of_atoms": 0.091, "formation_energy_eV_per_atom": -1.623, "structure_is_from": "the Materials Project"}, {"formula": "C", "share_of_atoms": 0.036}], "energy_above_that_mixture_meV_per_atom": 485}, "structure": {"cell": {"a": 7.614, "b": 8.176, "c": 8.701, "alpha": 90.31, "beta": 81.14, "gamma": 73.45}, "sites": [["Zn", "1a", 0, 0, 0], ["C", "2i", 0.2866, 0.5116, 0.6501], ["C", "2i", 0.3162, 0.6645, 0.6026], ["C", "2i", 0.4003, 0.4132, 0.7438], ["C", "2i", 0.4235, 0.3826, 0.2637], ["C", "2i", 0.4449, 0.543, 0.2033], ["C", "2i", 0.4594, 0.7187, 0.6464], ["O", "2i", 0.0159, 0.9948, 0.7561], ["O", "2i", -0.0018, 0.7422, 0.0237], ["O", "2i", 0.0664, 0.7223, 0.4732], ["O", "2i", 0.1379, 0.4213, 0.1886], ["O", "2i", 0.2511, 0.8829, 0.4376], ["O", "2i", 0.2801, 0.9135, 0.9527], ["O", "2i", 0.295, 0.1648, 0.2325], ["O", "2i", 0.3026, 0.1825, 0.6868], ["O", "2i", 0.342, 0.6342, 0.1199], ["O", "2i", 0.4107, 0.1893, 0.9026], ["N", "2i", 0.2027, 0.7628, 0.4992], ["N", "2i", 0.277, 0.3181, 0.2257], ["N", "2i", 0.3692, 0.2515, 0.7794], ["H", "2i", 0.0267, 0.3173, 0.0642], ["H", "2i", 0.0892, 0.0695, 0.7163], ["H", "2i", 0.0935, -0.0268, 0.2951], ["H", "2i", 0.1088, 0.6701, 0.0595], ["H", "2i", 0.1764, 0.4692, 0.6137], ["H", "2i", 0.3447, 1.0011, 0.9424], ["H", "2i", 0.3381, 0.8269, 0.021], ["H", "2i", 0.4812, 0.8383, 0.6086]], "relaxed_in": "r²SCAN+rVV10", "before_relaxation": {"source": "a measured one from the Crystallography Open Database", "space_group": "P-1", "cell": {"a": 7.857, "b": 8.331, "c": 8.99, "alpha": 89.83, "beta": 83.1, "gamma": 72.84}, "sites": [["Zn", "1a", 0, 0, 0], ["C", "2i", 0.2933, 0.5163, 0.6492], ["C", "2i", 0.3249, 0.6648, 0.6037], ["C", "2i", 0.4035, 0.4164, 0.7424], ["C", "2i", 0.4233, 0.3888, 0.2607], ["C", "2i", 0.4447, 0.5462, 0.2029], ["C", "2i", 0.4649, 0.7134, 0.6486], ["O", "2i", 0.0055, 0.9946, 0.7645], ["O", "2i", 0.0111, 0.7454, 0.017], ["O", "2i", 0.0834, 0.7284, 0.469], ["O", "2i", 0.1462, 0.4293, 0.1773], ["O", "2i", 0.2551, 0.8894, 0.4493], ["O", "2i", 0.2724, 0.9246, 0.9648], ["O", "2i", 0.2891, 0.1813, 0.2349], ["O", "2i", 0.2971, 0.1958, 0.6909], ["O", "2i", 0.3449, 0.6387, 0.1202], ["O", "2i", 0.4083, 0.1951, 0.8983], ["N", "2i", 0.2129, 0.768, 0.5013], ["N", "2i", 0.2774, 0.3303, 0.2215], ["N", "2i", 0.3679, 0.2587, 0.7789], ["H", "2i", 0.014, 0.312, 0.049], ["H", "2i", 0.055, 0.061, 0.725], ["H", "2i", 0.085, 0.004, 0.274], ["H", "2i", 0.104, 0.683, 0.045], ["H", "2i", 0.1993, 0.4846, 0.6173], ["H", "2i", 0.325, 0.998, 0.958], ["H", "2i", 0.328, 0.851, 0.013], ["H", "2i", 0.4833, 0.8143, 0.6178]]}}, "measured": ["Measured at an unlisted temperature: a = 7.857 Å, b = 8.331 Å, c = 8.990 Å, α = 89.83°, β = 83.10° and γ = 72.84° (Natarajan et al., Acta Crystallographica E, 2008; COD 2217884). The relaxed volume is 8.2% smaller. In the measured cell, the relaxed fractional coordinates put every atom but H within 0.16 Å of its measured place, and every H within 0.32 Å. A measured place of H is often rough, above all where it was found with X-rays, which hardly see H and put it too near the atom that it is bonded to."], "notes_on_the_results": {"notes": ["DFT reaches this structure both by itself and after a learned potential has taken the relaxation's first steps. No distortion of lower symmetry was looked for, except any that an order of spins or orbitals brings, so the crystal may be unstable against one.", "Its volume ends 8% smaller than in the measured structure from which it began. The calculation leaves out thermal and zero-point expansion.", "The strongest bonds, judged by their lengths, form separate ZnO₆H₁₂ and C₆H₂O₇N₃ groups, and the shortest contact between those is O–H at 1.77 Å. Between atoms other than H it is O–O at 2.68 Å.", "No moments survive from a start with parallel spins.", "The band gap is indirect, from a point near k = (0.33, −0.25, 0) to the zone-boundary point k = (0, 0, 0.5). The least direct gap lies at Γ. Here k is in the reciprocal axes of the conventional cell."]}, "run_times": {"relaxation_and_ground_state": ["The learned potential PET-MAD, first guess at the structure, which DFT may not use (55 atoms): 34 s on 4 vCPUs (AMD EPYC).", "r²SCAN+rVV10 single point, 2 runs (55 atoms, 3×3×3 k-mesh, spin-polarised): 15 to 18 s each on 16 vCPUs (AMD EPYC).", "r²SCAN+rVV10 relaxation, 4 runs (55 atoms): from 13 s (18 k-points, 6 steps) to 29 s (3×3×3 k-mesh, 11 steps) on 16 vCPUs (AMD EPYC), summing to 88 s.", "r²SCAN+rVV10 single point with band energies, 2 runs (55 atoms, 3×3×3 k-mesh): 15 s (bands at 45 k-points) and 28 s (bands at 108 k-points) on 16 vCPUs (AMD EPYC).", "Together these used 46 vCPU-minutes."]}}